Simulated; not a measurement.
{"formula": "Y2Fe3Ga9", "space_group": "Cmcm", "property": "relaxed structure and formation energy", "method": {"name": "r²SCAN", "program": "dft", "known_error": "On magnetic metals in our tests, it missed measured formation enthalpies by 0.08 eV per atom and volumes by 2% on average. Its competing phases and elements may have used any of our builds. Put on one zero, their energies agreed within 0.13 meV per atom in nine of ten, but about one magnetic run in fifty ended in another state."}, "notes": ["A learned potential took the relaxation's first steps, and DFT finished it. No distortion of lower symmetry was looked for, except any that an order of spins or orbitals brings, so the crystal may be unstable against one.", "The hull is built from a list of measured and predicted phases of these elements, in the same method. Most of those were relaxed by a learned potential and then loosely by DFT, which in a few left the potential's cell as it was.", "In our tests the cohesive energies of 22 transition metals missed by 0.4 eV per atom on average, and a compound carries its elements' errors in proportion.", "The states at the Fermi level are averaged over about 0.1 eV.", "A label such as Fe1 counts that element's sites, in the structure's order.", "The formation energy is relative to hcp Y (ferromagnetic in r²SCAN, unlike the real metal; the moments lower that metal by about 40 meV per Y atom), ferromagnetic bcc Fe and α-Ga.", "Our list of phases has no other structure of this formula, so none was compared.", "r²SCAN puts the magnetic metals Cr, Fe and Co too low in energy beside many of their compounds, so one that has been made can seem unstable, most of all where that element is among its competing phases. In our tests, the formation energies of CoSb, Co₂P, Zr₂Co, HfCo₂, FeGe, FeSi and Cr₃Si lay about 0.1 to 0.2 eV per atom above measured ones, but those of Pt's alloys with Cr or Fe (CrPt₃, FePt, FePt₃ and Fe₃Pt) lay about as far below.", "r²SCAN can give a metal moments that are too large, or that the real one lacks, and can choose the wrong order."], "values": {"formation_energy_eV_per_atom": -0.346, "energy_above_hull_meV_per_atom": 50, "cohesive_energy_eV_per_atom": 3.76, "band_gap_eV": 0.0, "states_at_fermi_level_per_eV_per_atom": 0.38, "unenhanced_sommerfeld_coefficient_mJ_per_K2_per_mol_of_atoms": 0.9, "density_g_per_cm3": 7.13, "volume_Å3_per_atom": 16.19, "magnetic_order": "antiferromagnetic", "kind_of_order_is_decided_in_this_method": true, "net_moment_μB_per_formula_unit": 0.0, "dimensions_of_bonding": 3, "is_polar": false, "nearest_neighbours_Å": {"Fe–Ga": 2.5, "Y–Ga": 2.98}, "neighbours": {"Y": "11 Ga at 2.98 to 3.12 Å and 4 Fe (2 at 3.35 and 2 at 3.38 Å)", "Fe1": "8 Ga (4 at 2.55 and 4 at 2.63 Å) and 4 Y at 3.35 Å", "Fe2": "8 Ga at 2.50 to 2.59 Å and 2 Y at 3.38 Å", "Ga1 and Ga3": "2 Fe at 2.59 to 2.63 Å, 6 Ga at 2.69 to 2.78 Å and 2 Y at 2.98 to 3.06 Å", "Ga2": "3 Fe (2 at 2.57 and 1 at 2.63 Å), 5 Ga (1 at 2.70, 2 at 2.72 and 2 at 2.78 Å) and 2 Y at 3.02 Å", "Ga4": "3 Fe (1 at 2.50, 1 at 2.52 and 1 at 2.55 Å), 5 Ga at 2.70 to 3.02 Å and 3 Y (1 at 3.04, 1 at 3.06 and 1 at 3.12 Å)"}, "shortest_distances_of_other_pairs_Å": {"Y–Y": 3.99}, "lowest_mixture_of_other_formulas": [{"formula": "YFe5Ga7", "space_group": "Imm2", "share_of_atoms": 0.371, "formation_energy_eV_per_atom": -0.271, "structure_is_from": "Alexandria"}, {"formula": "YGa2", "space_group": "P6/mmm", "share_of_atoms": 0.343, "formation_energy_eV_per_atom": -0.773, "structure_is_from": "the Materials Project"}, {"formula": "FeGa3", "space_group": "P4_2/mnm", "share_of_atoms": 0.286, "formation_energy_eV_per_atom": -0.103, "structure_is_from": "the Materials Project"}], "energy_above_that_mixture_meV_per_atom": 50}, "structure": {"cell": {"a": 12.45, "b": 7.529, "c": 9.674}, "sites": [["Y", "8g", 0.1602, 0.1571, 0.25], ["Fe", "4a", 0, 0, 0], ["Fe", "8e", 0.3243, 0, 0], ["Ga", "4c", 0, 0.8633, 0.25], ["Ga", "8f", 0, 0.3397, 0.0627], ["Ga", "8g", 0.108, 0.5545, 0.25], ["Ga", "16h", 0.1648, 0.1782, 0.5721]], "relaxed_in": "r²SCAN", "before_relaxation": {"source": "a guess, made by putting other elements into another crystal's structure, and relaxing or resizing it with learned potentials", "space_group": "Cmcm", "cell": {"a": 12.734, "b": 7.414, "c": 9.584}, "sites": [["Y", "8g", 0.1635, 0.1659, 0.25], ["Fe", "4a", 0, 0, 0], ["Fe", "8e", 0.3234, 0, 0], ["Ga", "4c", 0, 0.8744, 0.25], ["Ga", "8f", 0, 0.3434, 0.0651], ["Ga", "8g", 0.1078, 0.5572, 0.25], ["Ga", "16h", 0.1629, 0.1728, 0.5748]]}}, "notes_on_the_results": {"notes": ["The relaxed crystal is itself among the listed phases, one built by analogy with a form of Y₂Co₃Ga₉."]}, "run_times": {"relaxation_and_ground_state": ["The learned potential PET-OMat, first guess at the structure, which DFT may not use (28 atoms): 7 s on 4 vCPUs (AMD EPYC).", "r²SCAN single point, 2 runs (28 atoms, 24 k-points, spin-polarised): 47 to 73 s each on 4 vCPUs (Intel Xeon).", "r²SCAN single point, 36 runs: from 15 s (28 atoms, 96 k-points, light settings) to 3.8 min (56 atoms, 48 k-points, spin-polarised, light settings) on 16 vCPUs, summing to 48 min.", "r²SCAN relaxation, 4 runs (spin-polarised): from 64 s (56 atoms, 48 k-points, 6 steps) to 2.8 min (56 atoms, 54 k-points, 6 steps) on 16 vCPUs, summing to 6.4 min.", "r²SCAN single point with band energies (56 atoms, 96 k-points, bands at 72 k-points, spin-polarised): 8.9 min on 16 vCPUs (Intel Xeon).", "Together these used 17 vCPU-hours."]}}